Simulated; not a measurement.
{"formula": "Sc5CoCu2", "space_group": "Pbam", "property": "a calculation that gave no result", "of": {"calculation": "magnetocrystalline anisotropy", "settings": {"functional": "r2SCAN", "self-consistent": false}}, "method": {"name": "magnetocrystalline anisotropy, for the crystal as relaxed in r²SCAN", "program": "dft"}, "notes": ["The remaining notes are on the crystal's structure and ground state.", "r²SCAN puts the magnetic metals Cr, Fe and Co too low in energy beside many of their compounds, so one that has been made can seem unstable, most of all where that element is among its competing phases."], "caution": "The crystal's structure or ground state is in some doubt; see the notes after the results.", "structure": {"cell": {"a": 6.026, "b": 10.748, "c": 4.55}, "sites": [["Sc", "2a", 0, 0, 0], ["Sc", "4g", 0.1448, 0.2902, 0], ["Sc", "4h", 0.1727, 0.6012, 0.5], ["Co", "2c", 0, 0.5, 0], ["Cu", "4h", 0.1105, 0.8623, 0.5]], "relaxed_in": "r²SCAN", "starting_structure": "a calculated one from the Alexandria database"}, "ground_state": {"method": "r²SCAN", "program": "dft", "energy_above_hull_meV_per_atom": 53, "magnetic_order": "ferrimagnetic", "kind_of_order_is_decided_in_this_method": false}, "notes_on_the_results": {"notes": ["The anisotropy is not settled, since the spins' response to spin–orbit coupling comes out unstable. An unstable response may be the method's fault, or the calculated collinear order may be no minimum.", "The remaining notes are on the crystal's structure and ground state.", "The magnetic order is undecided, since the lowest states are too close to rank with confidence. DFT often gives a metal weak moments that the real one lacks, so this one's may not be real."]}, "run_times": {"this_calculation": ["r²SCAN single point with force-theorem magnetic anisotropy, stopped by an error, 3 runs (16 atoms, 128 k-points, spin-polarised): 1.8 to 6.9 min each on 16 vCPUs (Intel Xeon), summing to 13 min."]}}